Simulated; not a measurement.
{"property": "adsorption energy", "adsorbate": "CF4", "adsorbate_name": "carbon tetrafluoride", "adsorbate_formula": "CF4", "surface": "bare rutile TiO₂(110)", "series": ["Adsorption of the fluoromethanes on bare rutile TiO₂(110), changing the number of F", "Adsorption of the fluorocarbons on bare rutile TiO₂(110), changing the carbon frame", "Adsorption of compounds of C on bare rutile TiO₂(110), changing the ligands", "Adsorption of CF4 on rutile TiO₂(110), changing how the surface is ended"], "definition": "The energy of the slab with one adsorbate, less those of the relaxed clean slab and the free adsorbate, so that a negative one means binding. It has no zero-point, thermal or spin–orbit term.", "method": "Plane-wave PAW DFT, with a dipole correction and Gaussian smearing of 0.01 eV, extrapolated to none. r²SCAN+rVV10 relaxed the slabs at a cutoff of 570 eV with a shifted 2×2 mesh. rev-vdW-DF2, RPBE-D3, HSE06-D3 and ωB97M-V are self-consistent single points on those structures, at 510 eV (570 for ωB97M-V). D3 is the dftd3 library's, with zero damping for RPBE and Becke–Johnson damping for HSE06. The free adsorbate is in a box, at Γ. The DFT code's cutoffs are the middle of a smooth edge, and its single points have its search for lower electronic states. The slab's runs have no spin, and that with the adsorbate was tested for a magnetic state.", "slab": "The slab was cut from the bulk crystal, with 3 trilayers, of which the lowest is held. Its back has split water, which stands in for the crystal below. Its cell has 78 O, 12 H and 36 Ti, and one adsorbate on one side, which is 0.87 per nm².", "search": "The learned potential PET-MAD with D3 and another learned potential proposed poses from 208 starts and 48 further moves. DFT took a few steps in 10 trials, and went on to relax 4. The search was for the whole molecule, and didn't look for its reactions, whose products may lie much lower. Starts were put in contact, so a barrier may lie between the gas and a structure here.", "known_errors": "Against 25 measured energies of small molecules on bare MgO, TiO₂ and ZnO, r²SCAN+rVV10 passed our check. It missed them by 0.12 eV on average (20% of their mean), always binding too strongly, and changes between like cases by 0.08 eV (23%). The other methods' errors in the energies were 9% in rev-vdW-DF2, 17% in RPBE-D3, 24% in HSE06-D3 and 19% in ωB97M-V. None of those adsorbates had F, so this case counts as unchecked. In 76 adsorptions of molecules on silicon and, less often, its oxide and nitride, mostly weak ones, the mean differences from our values corrected to CCSD(T) were 8% (0.05 eV) for r²SCAN+rVV10, 10% for rev-vdW-DF2, 12% for ωB97M-V, 15% for RPBE-D3 and 17% for HSE06-D3. In 70 random cases, two searches that were at least as thorough as this one differed by over 0.05 eV in five (by up to 1.2 eV, or about 50%), and in a sixth only one of them found a minimum with the molecule whole. So a lower structure is missed in a few per cent or more. In 25 cases, 1.3 to 2 times the area moved the energy by 0.02 eV on average (1%), and 0.19 at most. In 27 cases on nine crystalline faces, a slab half as thick again moved it by 0.01 eV on average (1%) and 0.08 at most, but on rutile TiO₂(110) the thickness moved it by up to 0.3 eV (12%).", "notes": ["Binding on this face swings with the number of layers. On the bare slab, split water is bound about 0.1 eV (8%) more strongly than the mean for six and seven layers, and NH₃ within 2% of it. The slab's highest filled level lies in its lower half, about 0.3 eV inside the upper half's gap."], "adsorption_energy_eV": {"r²SCAN+rVV10": -0.43, "rev-vdW-DF2": -0.28, "RPBE-D3": -0.15, "HSE06-D3": -0.3, "ωB97M-V": -0.42}, "agreement": "The 5 functionals agree on the sign. They span 0.28 eV, or 65% of r²SCAN+rVV10's value.", "in_r²SCAN+rVV10": {"geometry": {"about": "A bond here is a distance within 0.4 Å of the sum of two covalent radii, or 0.3 Å with H, and a partial one within about 0.7 Å.", "binding": "Its F is near enough to the surface's Ti for a long or partial bond.", "bonds_to_the_surface": {"adsorbate F (which had bonds to 1 C) to surface Ti (which had bonds to 5 O)": {"ang": [2.65], "bond_index_ICOBI": [0.06]}}, "height_of_its_lowest_F_over_the_outermost_O_ang": 1.2, "its_most_changed_bonds_free_and_adsorbed_ang": {"C–F": [[1.324, 1.343], [1.324, 1.343], [1.324, 1.306], [1.324, 1.311]]}, "largest_move_in_the_slab_but_for_H_ang": {"O": 0.07}, "shortest_distance_to_its_periodic_images_ang": 9.21}, "parts_of_the_energy_eV": {"straining_the_slab": 0.02, "straining_the_adsorbate": 0.02, "joining_the_two_in_those_shapes": -0.47}, "rVV10's_term_within_the_whole_eV": -0.24, "bader_charges_e": {"net_on_the_adsorbate's_atoms": -0.01, "at_its_closest_bonds_before_and_after": {"adsorbate F (which had bonds to 1 C)": [-0.66, -0.68], "surface Ti (which had bonds to 5 O)": [2.33, 2.33]}}, "dipole_of_the_free_adsorbate_debye": 0.0, "shift_of_the_vacuum_level_on_adsorption_eV": -0.31, "vibrations": {"about": "Harmonic and unscaled. The slab is fixed. Modes against the surface are rough, and those under 100 cm⁻¹ aren't listed.", "free_per_cm": [1242, 1238, 1238, 901, 623, 623, 623, 429, 429], "adsorbed_per_cm": [1291, 1229, 1138, 891, 623, 618, 613, 432, 431, 133], "change_of_zero_point_energy_on_adsorption_eV": 0.02}, "other_relaxed_structures": [{"binding": "1 of its F is bonded to 1 Ti of the surface.", "closest_bonds": ["adsorbate F (which had bonds to 1 C) to surface Ti (which had bonds to 5 O), 2.51 Å"], "energy_from_the_same_zero_eV": -0.37}], "structure": {"about": "In Å, from the slab's nearest atom, with z along the outward normal.", "cell_ang": [[10.972, 0.0, 0.0], [3.312, 10.46, 0.0], [0.0, 0.0, 27.0]], "adsorbate": ["C -1.33 -0.66 3.34", "F -2.02 -1.57 2.63", "F -0.26 -0.28 2.63", "F -2.09 0.37 3.58", "F -0.92 -1.22 4.45"], "nearest_atoms_of_the_slab": ["Ti 0.00 0.00 0.00", "Ti -2.38 -1.74 0.00", "O -0.46 -1.86 0.24", "O -1.91 0.12 0.29", "O -1.91 2.61 1.43", "O -4.29 0.87 1.43", "O 1.92 -0.11 0.31", "O -2.85 -3.60 0.31", "O 0.47 1.86 0.31", "O -4.29 -1.63 0.32", "O 1.90 -2.60 1.43", "O -0.47 -4.34 1.43", "Ti -3.11 1.75 0.36"]}}, "orbital_levels_from_the_vacuum_eV": {"about": "A thin slab's edges differ from a thick crystal's, and may be those of either face. An empty level within 1.2 eV of the vacuum is left out.", "r²SCAN+rVV10": {"clean_slab_over_the_whole_zone": {"highest_filled": -7.53, "lowest_empty": -5.3}, "free_adsorbate": {"highest_filled": -10.92}, "clean_slab_on_the_mesh": {"highest_filled": -7.59, "lowest_empty": -5.22}, "with_the_adsorbate_on_the_mesh": {"highest_filled": -7.29, "lowest_empty": -4.91, "shares_of_those_on_the_adsorbate": [0.0, 0.0]}}, "HSE06": {"clean_slab_over_the_whole_zone": {"highest_filled": -8.26, "lowest_empty": -4.88}, "free_adsorbate": {"highest_filled": -12.25}, "clean_slab_on_the_mesh": {"highest_filled": -8.33, "lowest_empty": -4.82}, "with_the_adsorbate_on_the_mesh": {"highest_filled": -8.03, "lowest_empty": -4.52, "shares_of_those_on_the_adsorbate": [0.0, 0.0]}}}, "runs_below": "They are those on the slab with its adsorbate, and any that ran out of memory. The references' had like inputs, and are left out with their warnings. The first steps were stopped after six on purpose, which the DFT code can call a failure.", "run_times": ["relaxations with a learned potential, and not DFT (131 atoms): 28 s on one shared H100.", "search for poses with the learned potential PET-MAD-S 1.6.0 and D3 (131 atoms): 1,372 s on 16 vCPUs (Intel Xeon).", "r²SCAN+rVV10 first steps from several poses in the DFT code, 3 runs (131 atoms): 791 to 1,149 s each on 8 vCPUs (Intel Xeon).", "r²SCAN+rVV10 relaxation, 3 runs (131 atoms): 251 to 755 s each on 8 vCPUs (AMD EPYC, Intel Xeon).", "r²SCAN+rVV10 forces at displaced structures, for vibrations, in the DFT code (131 atoms): 1,474 s on 8 vCPUs (AMD EPYC).", "r²SCAN+rVV10 single point, 2 runs (131 atoms): 202 to 359 s each on 16 vCPUs (AMD EPYC).", "rev-vdW-DF2 and RPBE single points (131 atoms): 96 s on 8 vCPUs (AMD EPYC).", "run in the DFT code that needed more memory, 2 runs: 1,297 to 1,635 s each on 8 vCPUs (AMD EPYC, Intel Xeon).", "HSE06 single point (131 atoms): 2,892 s on 16 vCPUs (Intel Xeon).", "ωB97M-V single point (131 atoms): 3,465 s on 16 vCPUs (AMD EPYC)."]}